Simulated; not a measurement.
{"formula": "Bi2SnSe4", "space_group": "R-3m", "property": "orbital make-up of the electronic states", "method": {"name": "r²SCAN+rVV10, with Löwdin's projections of the states", "program": "our DFT code", "known_error": "In our tests on 61 crystals, our DFT code and VASP agreed within 0.05 eV on a centre and 1 point on a share nine times in ten, but another choice of orbitals often changes a share by 10 to 60% of itself, and typically moves a centre by 0.1 eV, or by 0.3 for an early metal's d and 0.7 for a metal's p."}, "notes": ["Our DFT code projects the states on free atoms' orbitals, made orthogonal by Löwdin's method, and our own script averages over energy, so counts and shares are approximate.", "A shell's centre is the mean energy of the middle 80% of its filled states, over all its element's atoms, and its marks are the means around their 10% and 90% points. Its count includes its share of the bonds, so a formally empty shell has one too.", "Energies are from the valence-band top, and states are counted down to −17 eV. A shell may have gaps between its marks, so its centre is a mean and needn't be a level. Weight in a distant band can pull a mark far out, and the centre too.", "The shares of the highest filled and the lowest empty state are means over any states that are degenerate with them. Those within 0.3 eV can differ, since a flatter band nearby can outweigh that state.", "The rest of the states lies in shells that aren't named, such as most elements' outer s, or in no orbital, as between the atoms.", "These states are calculated without spin–orbit coupling, which would split Bi 6p, Se 4p and Sn 5p, and could mix or swap the make-up of the band edges.", "The remaining notes are on the crystal's structure and ground state.", "The ground state's two gaps alone don't show whether spin–orbit coupling has inverted the bands.", "Without spin–orbit coupling, the gap in r²SCAN+rVV10 of a compound of Pb, Bi or Po can be far wider than the real one, as it is in PbTe and Bi₂Te₃.", "With spin–orbit coupling a gap in r²SCAN+rVV10 is usually too narrow, unless the bands are inverted, so it needn't be nearer the real one than the gap without."], "values": {"filled_shells": {"Bi 6s": {"electrons_per_atom": 2.0, "centre_eV": -10.6, "lower_mark_eV": -13.9, "upper_mark_eV": -4.3}, "Bi 6p": {"electrons_per_atom": 2.4, "centre_eV": null, "lower_mark_eV": null, "upper_mark_eV": -1.9}, "Sn 5s": {"electrons_per_atom": 1.9, "centre_eV": -5.64, "lower_mark_eV": -8.6, "upper_mark_eV": -0.3}, "Sn 5p": {"electrons_per_atom": 1.7, "centre_eV": null, "lower_mark_eV": null, "upper_mark_eV": -1.8}, "Se 4p": {"electrons_per_atom": 4.5, "centre_eV": -2.67, "lower_mark_eV": -5.5, "upper_mark_eV": -0.8}}, "shares_within_0.3_eV_of_the_valence_band_top_percent": {"Se 4p": 69, "Sn 5s": 17, "Bi 6p": 5, "Bi 6s": 5, "Sn 5p": 1, "the rest": 3}, "shares_within_0.3_eV_of_the_conduction_band_bottom_percent": {"Bi 6p": 45, "Sn 5p": 22, "Se 4p": 11, "Bi 6s": 1, "the rest": 20}, "shares_of_the_highest_filled_state_percent": {"Se 4p": 75, "Bi 6s": 11, "Sn 5s": 5, "Bi 6p": 4, "the rest": 4}, "shares_of_the_lowest_empty_state_percent": {"Bi 6p": 48, "Sn 5p": 26, "Se 4p": 2, "the rest": 24}}, "structure": {"cell": {"a": 4.168, "c": 39.7}, "sites": [["Bi", "6c", 0, 0, 0.4265], ["Sn", "3a", 0, 0, 0], ["Se", "6c", 0, 0, 0.1318], ["Se", "6c", 0, 0, 0.2892]], "relaxed_in": "r²SCAN+rVV10", "starting_structure": "a calculated one, made by putting other elements into a structure from the Materials Project or the Crystallography Open Database and relaxing it with the learned potential PET-OMat"}, "ground_state": {"method": "r²SCAN+rVV10", "program": "our DFT code", "energy_above_hull_meV_per_atom": 10, "magnetic_order": "none"}, "notes_on_the_results": {"notes": ["Part of Bi 6p lies far down, among the s bands, which pull its lower mark down to −10.8 eV, and can pull its centre too, which comes out at −4.03 eV, so neither is given as a value.", "Part of Sn 5p lies far down, among the s bands, which pull its lower mark down to −13.0 eV, and can pull its centre too, which comes out at −4.32 eV, so neither is given as a value."]}, "run_times": {"this_property": ["Our DFT code, r²SCAN+rVV10 single point with density of states (7 atoms, 8×8×8 k-mesh, 16×16×16 k-mesh for the density of states): 28 s on 16 vCPUs (AMD EPYC)."]}}